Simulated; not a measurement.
{"formula": "Sr2Pb2EuCu3O8", "space_group": "P4/mmm", "property": "magnetic ground state among collinear orders", "method": {"name": "r²SCAN", "program": "dft", "known_error": "On compounds whose moments are Eu's in our tests, it told rightly whether a magnet has a net moment or is an antiferromagnet in 40 of 65, gave a net moment to 25 of the 51 antiferromagnets, and gave moments to all 6 that have no magnetic order. Its competing phases and elements may have used one too. Put on one zero, their energies agreed within 0.13 meV per atom in nine of ten, but about one magnetic run in fifty ended in another state."}, "notes": ["The moments are spins alone, and a site's is that within a sphere whose radius is about 0.4 of its atom's shortest bond.", "A label such as Cu2 counts that element's sites, in the structure's order.", "The values with spin–orbit coupling rest on a further run, with no atom moved and the spins started along c. All the others leave it out.", "r²SCAN puts Eu's filled 4f levels too high, which narrows the gap of a compound of divalent Eu or closes it, and its volume can be 5% too small. It also binds trivalent Eu too weakly, by about 0.6 eV for each Eu atom beyond its usual error, in our test against measurement. r²SCAN binds monovalent Cu in oxides too weakly against divalent Cu and the metal, by about 0.1 eV for each Cu atom in our test against measurement. So it makes Cu₂O unstable against CuO and Cu, though the real one is stable.", "Beside the open 4f shell of trivalent Ce, Eu or Yb, the gap in r²SCAN usually opens at the 4f levels, and was 4 to 8 times too narrow in our tests on five oxides."], "caution": "Some of these results are doubtful; see the notes after them.", "values": {"magnetic_order": "antiferromagnetic", "kind_of_order_is_decided_in_this_method": true, "net_moment_μB_per_formula_unit": 0.0, "site_moments_μB": {"Eu": [6.05, -6.05], "Cu2": [0.49, -0.49]}, "with_spin_orbit": {"sizes_of_spin_moments_μB": {"Eu": 6.02, "Cu": {"from": 0.0, "to": 0.49}}}, "without_it_on_the_same_k_points": {"sizes_of_spin_moments_μB": {"Eu": 6.06, "Cu": {"from": 0.0, "to": 0.49}}}, "list_of_orders": [{"order": "the ground state's order (spins opposed in all of the Cu2–Cu2 pairs at 3.39 Å, all at 3.81 Å, all at 12.47 Å, all of the Eu–Eu pairs at 3.81 Å and half of the Cu2–Eu pairs at 3.18 Å)", "energy_meV_per_magnetic_atom": -102}, {"order": "spins opposed in none of the Cu2–Cu2 pairs at 3.39 Å, all at 3.81 Å, all at 12.47 Å, all of the Eu–Eu pairs at 3.81 Å and half of the Cu2–Eu pairs at 3.18 Å", "energy_meV_per_magnetic_atom": -92}, {"order": "spins opposed in none of the Cu2–Cu2 pairs at 3.39 Å, all at 3.81 Å, none at 12.47 Å, all of the Eu–Eu pairs at 3.81 Å and half of the Cu2–Eu pairs at 3.18 Å", "energy_meV_per_magnetic_atom": -92}, {"order": "parallel spins (0.2 μB on Cu)", "energy_meV_per_magnetic_atom": 0}]}, "structure": {"cell": {"a": 3.817, "c": 15.843}, "sites": [["Sr", "2g", 0, 0, 0.2215], ["Pb", "2h", 0.5, 0.5, 0.3875], ["Eu", "1a", 0, 0, 0], ["Cu", "1b", 0, 0, 0.5], ["Cu", "2h", 0.5, 0.5, 0.1065], ["O", "2g", 0, 0, 0.3838], ["O", "2h", 0.5, 0.5, 0.2516], ["O", "4i", 0, 0.5, 0.0957]], "relaxed_in": "r²SCAN", "starting_structure": "a calculated one from the Materials Project"}, "ground_state": {"method": "r²SCAN", "program": "dft", "energy_above_hull_meV_per_atom": 7}, "notes_on_the_results": {"notes": ["By their coarse meshes of k-points, the list's energies can be several meV off.", "Its Eu has a moment of about 6 μB, which marks it as trivalent, or nearly so. The real trivalent ion has no moment in its ground state, since its orbital moment, which is left out here, cancels its spin. r²SCAN also puts its one empty majority-spin 4f level at or just above the Fermi level, which closes any real gap or makes it far too narrow.", "Spins are opposed in all of the Eu–Eu pairs at 3.82 Å and in none at 5.40 Å. The spins form alternating (110) layers, 2.7 Å apart. The pairs of Cu spins that O bridges at over 140° are Cu–O–Cu at 3.82 Å (170°), all opposed.", "This is the lowest state found from 15 collinear starts. The list's distances and energies, per Eu, are from rougher runs with fewer k-points, on the structure relaxed from parallel spins. With the two compared states relaxed and with the full k-points, this state lies 111 meV per Eu below parallel spins. The list leaves out further states, from 0.0 up.", "The ground state's band edges weren't searched for again with spin–orbit coupling, so its gap with that may be too wide."]}}